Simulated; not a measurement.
{"title": "A matched pair for the selective deposition of HfO₂: Hf(NMe₂)₄, with C₆H₆ as the inhibitor, on Ru(0001) and on HfO₂", "precursor": "Hf(NMe₂)₄ [tetrakis(dimethylamido)hafnium]", "inhibitor": "C₆H₆ [benzene]", "series": ["Selective deposition: Hf(NMe₂)₄ [tetrakis(dimethylamido)hafnium], after each inhibitor, on two surfaces. The first is bare Ru(0001), and the second is amorphous HfO₂ with 6.7 OH per nm²"], "method": "Plane-wave PAW DFT, on periodic slabs. Learned potentials quenched any glass and proposed the poses and paths, and r²SCAN+rVV10 refined the lowest, so it gives the structures, bond lengths and charges. The other functionals' energies are single points on those structures, with hybrids only where the slab has a gap. A lower pose or path may exist, and only a few sorts of first reaction were searched. On a layer those were up to three sorts at what is left of the surface, and one attack on the inhibitor.", "known_errors": "Such calculations failed our test of whether they predict a measured selectivity. A kinetic rule, which we fixed beforehand, turned their energies into a call of growth on one surface, on the other, or with no selectivity. It was right for 22 of 50 published cases (44%), where always saying “no selectivity” is right for 25. Of the 25 selective cases it got 6 and had 3 backwards, and it called 9 of the other 25 selective. Where all the functionals agreed it was right for 19 of 38. On 24 further cases it got 11, as does that same guess. This tests the slabs, the energies and that rule together, and says nothing of any one energy's accuracy. The simpler comparisons of rates that are given here weren't tested themselves, and neither they nor the methods' agreement should be read as a forecast of whether or where a film grows. Each surface is one small, ideal patch, which is taken to stay as it is. A rate is that of the most reactive site that was found, however scarce, so a face with few such sites can seem as reactive as one with many. Steps, grain boundaries, dirt, later reactions, the precursor's decomposition in the gas and the growth of nuclei are left out, so a ratio of first steps' rates isn't a film's selectivity. This method's transition states missed our check against measurements: r²SCAN+rVV10 put 18 of 19, mostly of small molecules on silicon and metals, lower against the gas than experiments do, and was off by 0.38 eV on average (76% of their mean size, or 3.7 decades in a rate at 250 °C), and rev-vdW-DF2 by 0.30 eV (59%). A second check judged r²SCAN+rVV10's mean errors by pass marks that we fixed beforehand. Its measurements are mostly of small molecules, and its desorptions mostly of weakly bound ones, near 200 K. The 55 free-energy barriers to desorption from metals were 22% off, mostly too high, which passes, but is no better than guessing one value for all (rev-vdW-DF2 was 30% off, mostly too low, and misses). Without Au and Ag r²SCAN+rVV10's error is 32%, which would miss. The 31 on bare oxides and graphite were 18% off, which passes (rev-vdW-DF2 was 29% off, and misses). The 20 prefactors of desorption were 1.5 decades off, mostly too high, which only just passes, but is no better than guessing one value for all. The 16 free-energy barriers to a first reaction on metals were 26% off, mostly too low, which misses (rev-vdW-DF2 was 26% off, mostly too low, and misses). The 14 free-energy barriers to a layer's decomposition on metals were 51% off, mostly too high, which misses, and is no better than guessing one value for all (rev-vdW-DF2 was 50% off, and misses). The worst was four times too high, in a perfect layer that left its fragments no free site, and 3 more layers gave no value. The 10 chances that a precursor reacts at a collision were 4.2 decades off, too high in 8, which misses, and is no better than guessing one value for all (rev-vdW-DF2 was 4.0 decades off, too high in 8, and misses). About half of those references are our estimates from the dose that saturates a face, whereas the calculation is for its best site. The 12 chances that H₂ or CH₄ reacts at a collision with a metal were 1.6 decades off, too high in 12, which passes (rev-vdW-DF2 was 1.0 decades off, too high in 10, and passes). The 43 full layers' densities were 27% off, which misses. On metals the outcome was right for 42 of 43 molecules that react on heating, and 18 of 27 that leave whole, which misses. Another 5 of its slowest cases hadn't ended. No rate was checked for a precursor of Mo, Ru or Hf, on a native oxide, or for any precursor on a layer.", "definitions": "Energies are electronic ones, in eV, with no zero-point term. A binding energy, a top and a reaction energy count from the surface and the molecule apart, and are negative where they lie lower. A reaction's top is its highest saddle, or what stands in for one, and its products may lie higher still. Its barrier is that top above the whole molecule's bound state, as it's given. No barrier was searched between that state and the gas or a path's start, so the desorption barrier is taken as the binding's size. A reaction's values are those of the site where its path was followed, and its product may lie lower at another. A table of the fastest reaction's rates takes each method's own fastest at each temperature. But on a layer each reaction's way in from the gas was followed too, and gives the top where it's the harder step. A star marks what is bound to the surface, and ·H a molecule or ligand that has taken up a hydrogen.", "rates": {"about": "Rates are by transition-state theory, from each named method's energies on r²SCAN+rVV10's structures, with a value for each temperature. The spread is the range of the methods' logarithms. rev-vdW-DF2 and optB88-vdW are close kin, so their agreement shows little. Gases are ideal, with their translation, rigid rotation, symmetry number and spin. Calculated vibrations are r²SCAN+rVV10's harmonic ones, of the whole molecule and of the surface's light atoms that it engages. A small imaginary one counts as real, and any under 50 cm⁻¹ is raised to that. Estimated vibrations come from a rule of ours, which turns a gas's rigid motions into soft vibrations and is fitted to calculated ones, so their prefactors are only typical ones. On 919 calculated states, most of them outside that fit, it misses the free energy's thermal part by 12% on average (about 13-fold in a rate at 280 °C), and by far more with bulky ligands, so it's shifted to match a like calculated state where there is one. For a bulky precursor that is bonded or reacting on an insulator's layer, that shift instead comes from fits of ours to how tightly its structure is held, made on about 4,000 calculated states. With each face left out in turn, they miss those states' thermal part by 5% on average (about threefold in a rate at 250 °C). They're less sure in the most crowded states, and at a top that is no saddle. On a conductor's layer the same fits are used, and are less sure, since they were made on insulators. They're corrected there by half of their mean miss on the clean face, for that precursor or else for others. Every site is taken to cover 0.2 nm², to match the calculated one, to ignore its neighbours and to trap each molecule that strikes it while it's empty. Desorption follows from that by detailed balance. “At once” marks a constant over kT/h, about 10¹³ s⁻¹, where this theory fails and no spread is given. A reaction's rate is how fast an unreacted site is converted for good, if that were its only reaction. A product can fall back until its by-product leaves, or until a further step uses it up, which is assumed to take a second. Only the time that a site spends unreacted is counted, so a rate can exceed that step's. An H atom that splits off an arriving molecule on a metal is assumed not to return. The rate includes the wait for a molecule, so it can't exceed the collisions, and methods that all reach that limit may still differ on the barrier. Tunnelling, other conformers and a weakly bound molecule's free gliding are left out, so the spread isn't the whole error. These are single steps on an ideal face, and not rates of growth.", "celsius": [150, 250, 350], "pressures_Pa": {"precursor": 10, "inhibitor": 100}}, "surfaces": {"Ru(0001)": {"is": "bare Ru(0001)", "work_function_eV": {"r²SCAN+rVV10": 5.15}}, "HfO₂": {"is": "amorphous HfO₂ with 6.7 OH per nm²", "note": "This is one patch of 1.2 nm² of one glass, whose sites differ from each other and from other patches'.", "slab's_band_edges_from_the_vacuum_eV": {"r²SCAN+rVV10": {"highest_filled": -5.69, "lowest_empty": -1.4}, "HSE06-D3(BJ)": {"highest_filled": -6.39, "lowest_empty": -1.07}}}}, "precursor_on_the_clean_surfaces": {"Ru(0001)": {"cell": "1.01 nm², 64 atoms before the gas, 3×3 k-points and 510 eV", "doubts": ["Some of these results are doubtful; see the notes after them."], "whole_molecule": {"held_by": "3 bonds between its Hf and the face's Ru and 3 bonds between its N and the face's Ru", "shortest_distances_Å": {"its Hf to the face's Ru": 2.85, "its N to the face's Ru": 2.22}, "its_most_stretched_bond": "Hf–N, by 5%", "bader_charge_of_the_bound_molecule_e": 0.01, "binding_energy_eV": {"r²SCAN+rVV10": -4.0, "rev-vdW-DF2": -3.24, "optB88-vdW": -3.21, "spread": "0.79 eV (20%)"}, "vibrations": "calculated", "desorption": {"log10_rate_constant_per_second": {"r²SCAN+rVV10": [-23.9, -14.8, -8.6], "rev-vdW-DF2": [-14.8, -7.4, -2.5], "optB88-vdW": [-14.5, -7.2, -2.3], "spread": [9.4, 7.6, 6.3]}}}, "fastest_reaction_by_r²SCAN+rVV10_at_250_C": {"equation": "Hf(NMe₂)₄ → C₈H₂₃HfN₄* + H*, by C–H scission", "doubts": ["Some of these results are doubtful; see the notes after them."], "sort": "scission of one of its C–H bonds", "lengths_at_its_top_Å": {"C–H, parting": 1.52}, "bader_charge_of_the_gas's_atoms_at_its_end_e": -0.48, "barrier_eV": {"r²SCAN+rVV10": 0.43, "rev-vdW-DF2": 0.4, "optB88-vdW": 0.49, "spread": "0.09 eV (21%)"}, "reaction_energy_eV": {"r²SCAN+rVV10": -4.51, "rev-vdW-DF2": -3.7, "optB88-vdW": -3.55, "spread": "0.96 eV (21%)"}, "vibrations": "calculated", "notes_on_the_results": {"doubts": ["On its path the molecule comes near its periodic image, so the values include that contact."]}}, "log10_rate_of_the_fastest_reaction_per_site_per_second": {"r²SCAN+rVV10": [4.1, 4.1, 4.0], "rev-vdW-DF2": [4.1, 4.1, 4.0], "optB88-vdW": [4.1, 4.1, 4.0], "spread": [0.0, 0.0, 0.0]}, "other_reactions": [{"equation": "Hf(NMe₂)₄ → Hf(NMe₂)₃* + NMe₂*", "doubts": ["Some of these results are doubtful; see the notes after them."], "r²SCAN+rVV10": {"reaction_energy_eV": -3.94}, "notes_on_the_results": {"doubts": ["At 250 °C its product mostly falls back.", "On its path the molecule comes near its periodic image, so the values include that contact."]}}], "notes_on_the_results": {"doubts": ["The bound molecule comes within 2.8 Å of its periodic image, so its energy includes that contact."]}}, "HfO₂": {"cell": "1.19 nm², 105 atoms before the gas, 1×1 k-points and 540 eV", "doubts": ["Some of these results are doubtful; see the notes after them."], "whole_molecule": {"held_by": "1 bond between its Hf and the face's O, 1 bond between its N and the face's Hf and 1 hydrogen bond between its N and the face's H", "shortest_distances_Å": {"its Hf to the face's O": 2.13, "its N to the face's Hf": 2.33, "its N to the face's H": 1.88}, "its_most_stretched_bond": "Hf–N, by 11%", "bader_charge_of_the_bound_molecule_e": 0.07, "binding_energy_eV": {"r²SCAN+rVV10": -2.19, "rev-vdW-DF2": -1.83, "optB88-vdW": -2.14, "HSE06-D3(BJ)": -2.18, "ωB97M-V": -2.24, "spread": "0.41 eV (19%)"}, "vibrations": "calculated", "desorption": {"log10_rate_constant_per_second": {"r²SCAN+rVV10": [-2.5, 2.2, 5.5], "rev-vdW-DF2": [1.7, 5.7, 8.3], "optB88-vdW": [-1.9, 2.7, 5.9], "HSE06-D3(BJ)": [-2.4, 2.3, 5.5], "ωB97M-V": [-3.2, 1.7, 5.0], "spread": [4.9, 4.0, 3.3]}}}, "fastest_reaction_by_r²SCAN+rVV10_at_250_C": {"equation": "O–H* + Hf(NMe₂)₄ → O–Hf(NMe₂)₃* + HNMe₂", "doubts": ["Some of these results are doubtful; see the notes after them."], "sort": "exchange of its NMe₂ with the face's O–H", "lengths_at_its_top_Å": {"O–H, parting": 1.1, "H–N, forming": 1.5, "Hf–O, forming": 2.56}, "barrier_eV": {"r²SCAN+rVV10": 0.13, "rev-vdW-DF2": 0.16, "optB88-vdW": 0.12, "HSE06-D3(BJ)": 0.13, "ωB97M-V": 0.11, "spread": "0.05 eV (38%)"}, "desorption_barrier_of_the_by_product_eV": {"r²SCAN+rVV10": 1.08, "rev-vdW-DF2": 0.94, "optB88-vdW": 1.08, "HSE06-D3(BJ)": 0.92, "ωB97M-V": 1.17, "spread": "0.25 eV (23%)"}, "vibrations": "calculated and estimated", "notes_on_the_results": {"doubts": ["Another proposed path, which might be lower, came to nothing in DFT."]}}, "log10_rate_of_the_fastest_reaction_per_site_per_second": {"r²SCAN+rVV10": [4.1, 4.1, 4.0], "rev-vdW-DF2": [4.1, 4.1, 3.9], "optB88-vdW": [4.1, 4.1, 4.0], "HSE06-D3(BJ)": [4.1, 4.1, 4.0], "ωB97M-V": [4.1, 4.1, 4.0], "spread": [0.0, 0.0, 0.1]}, "other_reactions": [{"equation": "Hf(NMe₂)₄ → HfC₈H₂₄N₄(H)*, with what it took from the face in brackets", "no_result": "DFT followed it, but its top, its product or its rate was unsound, so its values are left out. As calculated it wasn't clearly faster than those that are given, though it might be."}, {"equation": "Hf(NMe₂)₄ → Hf(NMe₂)₃* + NMe₂*", "no_result": "DFT followed it, but its top, its product or its rate was unsound, so its values are left out. As calculated it wasn't clearly faster than those that are given, though it might be."}], "notes_on_the_results": {"doubts": ["The face has rearranged under the bound molecule, in that 1 of its Hf–O bonds parted. The binding includes that, and no barrier to it was searched for."]}}}, "inhibitor_on_the_clean_surfaces": {"Ru(0001)": {"cell": "1.01 nm², 64 atoms before the gas, 3×3 k-points and 510 eV", "whole_molecule": {"held_by": "3 bonds between its C and the face's Ru", "shortest_distances_Å": {"its C to the face's Ru": 2.14}, "its_most_stretched_bond": "C–C, by 4%", "bader_charge_of_the_bound_molecule_e": -0.39, "binding_energy_eV": {"r²SCAN+rVV10": -2.77, "rev-vdW-DF2": -2.39, "optB88-vdW": -2.13, "spread": "0.64 eV (23%)"}, "vibrations": "calculated", "desorption": {"log10_prefactor_per_second_at_250_C": 16.9, "log10_rate_constant_per_second": {"r²SCAN+rVV10": [-16.2, -9.8, -5.6], "rev-vdW-DF2": [-11.6, -6.1, -2.5], "optB88-vdW": [-8.5, -3.6, -0.4], "spread": [7.7, 6.2, 5.2]}}}, "fastest_reaction_by_r²SCAN+rVV10_at_250_C": {"equation": "C₆H₆ → C₆H₅* + H*, by C–H scission", "doubts": ["Some of these results are doubtful; see the notes after them."], "sort": "scission of one of its C–H bonds", "lengths_at_its_top_Å": {"C–H, parting": 1.64}, "bader_charge_of_the_gas's_atoms_at_its_end_e": -0.83, "barrier_eV": {"r²SCAN+rVV10": 0.87, "rev-vdW-DF2": 0.85, "optB88-vdW": 0.91, "spread": "0.06 eV (7%)"}, "top_eV": {"r²SCAN+rVV10": -1.9, "rev-vdW-DF2": -1.54, "optB88-vdW": -1.22, "spread": "0.68 eV (36%)"}, "reaction_energy_eV": {"r²SCAN+rVV10": -2.45, "rev-vdW-DF2": -2.05, "optB88-vdW": -1.72, "spread": "0.73 eV (30%)"}, "vibrations": "calculated", "log10_prefactor_per_second_at_250_C": 13.0, "notes_on_the_results": {"doubts": ["By r²SCAN+rVV10 at 250 °C its H could return within a second, so its rate holds only if that H is carried off."]}}, "log10_rate_of_the_fastest_reaction_per_site_per_second": {"r²SCAN+rVV10": [4.0, 5.3, 5.4], "rev-vdW-DF2": [4.3, 5.3, 5.4], "optB88-vdW": [3.6, 5.1, 5.4], "spread": [0.7, 0.2, 0.0]}}, "HfO₂": {"cell": "1.19 nm², 105 atoms before the gas, 1×1 k-points and 540 eV", "whole_molecule": {"held_by": "no bond or hydrogen bond, going by distances", "shortest_distances_Å": {"its C to the face's H": 2.27}, "bader_charge_of_the_bound_molecule_e": 0.02, "binding_energy_eV": {"r²SCAN+rVV10": -0.73, "rev-vdW-DF2": -0.59, "optB88-vdW": -0.78, "HSE06-D3(BJ)": -0.89, "ωB97M-V": -0.77, "spread": "0.30 eV (41%)"}, "vibrations": "calculated", "desorption": {"log10_prefactor_per_second_at_250_C": 15.1, "log10_rate_constant_per_second": {"r²SCAN+rVV10": [7.7, 9.1, 10.1], "rev-vdW-DF2": [9.4, 10.5, 11.2], "optB88-vdW": [7.1, 8.6, 9.7], "HSE06-D3(BJ)": [5.8, 7.6, 8.8], "ωB97M-V": [7.2, 8.8, 9.8], "spread": [3.6, 2.9, 2.4]}}}, "reactions": "None was found, of the sorts that are searched."}}, "inhibitor_layers": {"Ru(0001)": {"form": "a layer of whole C₆H₆ molecules (C₆H₆ → C₆H₆*)", "molecules_in_the_cell": 4, "molecules_per_nm2": 2.5, "height_Å": 2.7, "bonds_to_the_face": {"C–Ru": {"for_each_molecule": 6.0, "mean_Å": 2.24}}, "share_of_the_face_hidden_from_above": 0.86, "widest_opening_from_above_Å": 1.4, "widest_opening_with_one_missing_Å": 4.4, "energy_of_adding_the_first_eV": {"r²SCAN+rVV10": -2.83, "rev-vdW-DF2": -2.46, "optB88-vdW": -2.21, "spread": "0.62 eV (22%)"}}, "HfO₂": {"no_layer": "No layer was built, since by r²SCAN+rVV10 the whole molecule leaves within a second even at 100 °C, and no reaction that was found would leave a lasting product within an hour at 1 kPa and up to 400 °C."}}, "precursor_on_a_full_layer": {"Ru(0001)": {"note": "These take the layer as given, though r²SCAN+rVV10 doesn't show it to stay at 350 °C.", "cell": "1.57 nm², with 148 atoms in the slab and its layer, 2×2 k-points and a cutoff of 510 eV", "not_searched": ["No attack on the inhibitor was searched, since none of the usual sorts suits it and this precursor."], "whole_molecule": {"held_by": "no bond or hydrogen bond, going by distances", "shortest_distances_Å": {"its H to an inhibitor's H": 2.04}, "height_of_its_Hf_above_the_undisturbed_layer's_highest_heavy_atom_Å": 4.2, "bader_charge_of_the_bound_molecule_e": 0.01, "binding_energy_eV": {"r²SCAN+rVV10": -0.85, "rev-vdW-DF2": -0.7, "optB88-vdW": -0.95, "spread": "0.25 eV (29%)"}, "vibrations": "estimated", "desorption": {"log10_prefactor_per_second_at_250_C": 19.1, "log10_rate_constant_per_second": {"r²SCAN+rVV10": [10.2, 12.0, 13.1], "rev-vdW-DF2": [12.1, "at once", "at once"], "optB88-vdW": [9.1, 11.0, 12.3], "spread": [3.0, null, null]}}}, "fastest_reaction_by_r²SCAN+rVV10_at_250_C": {"equation": "Hf(NMe₂)₄ → C₈H₂₃HfN₄* + H*, by C–H scission", "doubts": ["Some of these results are doubtful; see the notes after them."], "sort": "scission of one of its C–H bonds", "lengths_at_its_top_Å": {"C–H, parting": 1.68}, "barrier_eV": {"r²SCAN+rVV10": 1.81, "rev-vdW-DF2": 1.77, "optB88-vdW": 1.54, "spread": "0.27 eV (15%)"}, "top_eV": {"r²SCAN+rVV10": 0.95, "rev-vdW-DF2": 1.07, "optB88-vdW": 0.59, "spread": "0.48 eV (51%)"}, "vibrations": "estimated", "log10_prefactor_per_second_at_250_C": 11.6, "notes_on_the_results": {"doubts": ["By r²SCAN+rVV10 at 250 °C its H could return within a second, so its rate holds only if that H is carried off.", "The search moved inhibitors by up to 4.8 Å across the face, and the energies include that. No barrier to those moves was calculated, so the layer may block more than this shows.", "Other bonds changed too, or an inhibitor was pushed up, and the energies include that."]}}, "log10_rate_of_the_fastest_reaction_per_site_per_second": {"r²SCAN+rVV10": [-13.8, -11.8, -10.5], "rev-vdW-DF2": [-15.2, -13.0, -11.5], "optB88-vdW": [-9.4, -8.3, -7.5], "spread": [5.8, 4.7, 4.0]}}}, "precursor_on_a_layer_with_one_molecule_missing": {"Ru(0001)": {"note": "These take the layer as given, though r²SCAN+rVV10 doesn't show it to stay at 350 °C.", "cell": "1.57 nm², with 136 atoms in the slab and its layer, 2×2 k-points and a cutoff of 510 eV", "doubts": ["Some of these results are doubtful; see the notes after them."], "not_searched": ["No attack on the inhibitor was searched, since none of the usual sorts suits it and this precursor."], "whole_molecule": {"held_by": "bonding of its N to the face's Ru and bonding of its Hf to the face's Ru", "shortest_distances_Å": {"its Hf to the face's Ru": 3.38, "its N to the face's Ru": 2.21}, "height_of_its_Hf_above_the_undisturbed_layer's_highest_heavy_atom_Å": 1.2, "bader_charge_of_the_bound_molecule_e": 0.0, "binding_energy_eV": {"r²SCAN+rVV10": -1.09, "rev-vdW-DF2": -0.67, "optB88-vdW": -0.96, "spread": "0.42 eV (39%)"}, "vibrations": "estimated", "desorption": {"log10_rate_constant_per_second": {"r²SCAN+rVV10": [10.8, "at once", "at once"], "rev-vdW-DF2": ["at once", "at once", "at once"], "optB88-vdW": [12.3, "at once", "at once"]}}}, "fastest_reaction_by_r²SCAN+rVV10_at_250_C": {"equation": "Hf(NMe₂)₄ → C₈H₂₃HfN₄* + H*, by C–H scission", "doubts": ["Its product was made from a whole precursor that had reached the metal, by moving one H atom, and no path to that form was searched.", "Some of these results are doubtful; see the notes after them."], "sort": "scission of one of its C–H bonds", "lengths_at_its_top_Å": {"C–H, parting": 1.59}, "barrier_eV": {"r²SCAN+rVV10": 0.73, "rev-vdW-DF2": 0.56, "optB88-vdW": 0.7, "spread": "0.17 eV (23%)"}, "top_eV": {"r²SCAN+rVV10": -0.36, "rev-vdW-DF2": -0.11, "optB88-vdW": -0.26, "spread": "0.25 eV (69%)"}, "reaction_energy_eV": {"r²SCAN+rVV10": -1.65, "rev-vdW-DF2": -1.2, "optB88-vdW": -1.36, "spread": "0.45 eV (27%)"}, "vibrations": "estimated", "log10_prefactor_per_second_at_250_C": 16.7, "notes_on_the_results": {"doubts": ["By r²SCAN+rVV10 at 250 °C its H could return within a second, so its rate holds only if that H is carried off.", "Its saddle wasn't followed down to the reactants and the products.", "The search moved inhibitors by up to 3.4 Å across the face, and the energies include that. No barrier to those moves was calculated, so the layer may block more than this shows."]}}, "log10_rate_of_the_fastest_reaction_per_site_per_second": {"r²SCAN+rVV10": [2.3, 1.3, 0.6], "rev-vdW-DF2": [-0.7, -1.1, -1.4], "optB88-vdW": [1.2, 0.3, -0.2], "spread": [3.0, 2.4, 2.0]}, "other_reactions": [{"equation": "Hf(NMe₂)₄ → Hf(NMe₂)₃* + NMe₂*", "doubts": ["Some of these results are doubtful; see the notes after them."], "r²SCAN+rVV10": {"reaction_energy_eV": -1.12}, "notes_on_the_results": {"doubts": ["At 250 °C its product mostly falls back.", "The search moved inhibitors by up to 2.9 Å across the face, and the energies include that. No barrier to those moves was calculated, so the layer may block more than this shows."]}}], "notes_on_the_results": {"doubts": ["The search moved inhibitors by up to 3.1 Å across the face, and the energies include that. No barrier to those moves was calculated, so the layer may block more than this shows."]}}}, "comparison": {"about": "These are calculated steps on ideal slabs, and no forecast of whether or where a film grows, even where the methods agree. A rule that we built on such steps called 22 of 50 published cases of selective deposition rightly (44%), where always saying “no selectivity” gets 25. What follows comes from the same states as the rates above. The precursor's uptake is how often an empty site gains it for at least a second. Where the bound molecule stays that long, every collision is assumed to count, less any that a calculated saddle before that state turns back. Otherwise it's the collisions times the chance of its likeliest reaction that leaves its central atom there. It has a range where a product can fall back or carry that atom off, or where the whole molecule, if it ignored its neighbours, would fill most sites but leaves within a second, as the further step that uses that state up takes a second or no time. Where r²SCAN+rVV10 has a by-product leave within that second, its calculated exit is the further step, and gives no range. By our own criterion the inhibitor stays where a lone molecule takes the layer's form within 100 s at 100 Pa, and then can't return to the gas within a second. A form that loses an H to a metal, or an acidic one to a bare metallic nitride's N or a metal's adsorbed O (whose hop to the metal is assumed), stays instead unless it's over 0.2 eV uphill in free energy, with that H adsorbed or gone as H₂ at 0.1 Pa, and always where we lack the H's energy. The layer is then taken to be complete, unless heat removes one of its molecules, or takes one over the top of a scission on a metal (other than a β hydrogen's), within a second, which may only thin it, and the precursor then has no rate. Nor has it where a form that wouldn't last crosses such a top, or loses one of two fragments other than H, sooner than it returns to the gas. Otherwise, where no form stays the surface is taken to be clean, though a few molecules may still break there, and where only another form does, whose layer wasn't calculated, the precursor has no rate. A layer is full by our own cut-off on what a further molecule gains, and a missing molecule's site is as it was before the inhibitor came. Further bonds, cross-links and reactions of a molecule's leftover ligands are left out, and only a few sorts of loss were searched. A form that has given off a by-product is assumed not to return, though on a hydroxylated oxide it might, by taking a neighbouring OH's proton.", "the_inhibitor's_fate": {"Ru(0001)": {"r²SCAN+rVV10": ["stays", "stays", "is thinned by heat"], "rev-vdW-DF2": ["stays", "is thinned by heat", "is thinned by heat"], "optB88-vdW": ["stays", "is thinned by heat", "is thinned by heat"]}, "HfO₂": {"r²SCAN+rVV10": ["doesn't stay", "doesn't stay", "doesn't stay"], "rev-vdW-DF2": ["doesn't stay", "doesn't stay", "doesn't stay"], "optB88-vdW": ["doesn't stay", "doesn't stay", "doesn't stay"], "HSE06-D3(BJ)": ["doesn't stay", "doesn't stay", "doesn't stay"], "ωB97M-V": ["doesn't stay", "doesn't stay", "doesn't stay"]}}, "log10_of_the_precursor's_uptake_on_Ru(0001)_over_that_on_HfO₂": {"without the inhibitor": {"r²SCAN+rVV10": [0.0, 0.0, 0.0], "rev-vdW-DF2": [0.0, 0.0, 0.2], "optB88-vdW": [0.0, 0.0, 0.0], "spread": [0.0, 0.0, 0.2]}}, "at_250_C": {"the inhibitor": "By r²SCAN+rVV10, on Ru(0001) the inhibitor stays, and on HfO₂ it doesn't stay. On Ru(0001) the full layer's last molecule desorbs in about 10^0 s. On Ru(0001) no rate is given for the layer's loss by H₂O. By rev-vdW-DF2 and optB88-vdW, on Ru(0001) it is thinned by heat.", "without the inhibitor": "By r²SCAN+rVV10, on Ru(0001) the precursor binds by 4.0 eV and stays, and is assumed to be taken up at every collision, which is an upper limit, as any barrier on its way in is left out. On HfO₂ the precursor is taken up by reacting (O–H* + Hf(NMe₂)₄ → O–Hf(NMe₂)₃* + HNMe₂), at about 10^4 s⁻¹. Its calculated uptake is within tenfold on the two by all 3 methods. It's over 1 s⁻¹ on both by all 3 methods."}}, "run_times": {"about": "Measured hours of all the calculations that this pair draws on, most of which other records share. A card is a GPU.", "programs": ["dft", "dft", "PET-MAD-S 1.6.0", "simple-dftd3 1.7"], "r²SCAN+rVV10": {"core_hours": 976.71}, "rev-vdW-DF2": {"core_hours": 119.39}, "optB88-vdW": {"core_hours": 140.46}, "HSE06-D3(BJ)": {"core_hours": 3.08, "card_hours": 0.08}, "ωB97M-V": {"core_hours": 8.8, "card_hours": 0.17}, "searches, and other runs": {"core_hours": 226.9, "card_hours": 0.23}}}